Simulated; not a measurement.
{"formula": "BaCaN", "space_group": "R3m", "property": "orbital make-up of the electronic states", "method": {"name": "r²SCAN+rVV10, with Löwdin's projections of the states", "program": "our DFT code", "known_error": "In our tests on 61 crystals, our DFT code and VASP agreed within 0.05 eV on a centre and 1 point on a share nine times in ten, but another choice of orbitals often changes a share by 10 to 60% of itself, and typically moves a centre by 0.1 eV, or by 0.3 for an early metal's d and 0.7 for a metal's p."}, "notes": ["Our DFT code projects the states on free atoms' orbitals, made orthogonal by Löwdin's method, and our own script averages over energy, so counts and shares are approximate.", "A shell's centre is the mean energy of the middle 80% of its filled states, over all its element's atoms, and its marks are the means around their 10% and 90% points. Its count includes its share of the bonds, so a formally empty shell has one too.", "What a shell has below the lowest energy that is counted, as in the 2s bands of N, O and F, is left out, so its count can be short.", "Energies are from the Fermi level, and states are counted down to −12 eV, or −17 for Ba 5p. A shell may have gaps between its marks, so its centre is a mean and needn't be a level. Weight in a distant band can pull a mark far out, and the centre too.", "Densities of states are of both spins, and are converged to about 5%, except beside narrow peaks and in dips. Those at the Fermi level are averaged over about 0.1 eV, so beside a steep edge they take in its tail.", "The rest of the states lies in shells that aren't named, such as most elements' outer s, or in no orbital, as between the atoms. Most metals' empty p shells aren't projected on, so their neighbours' counts and shares take in part of that weight.", "The empty d shells of Ba and Ca are projected on for the shares, and not for the counts.", "The d shells of Ba and Ca are wide enough to take in part of the neighbours' states, so their weight at the Fermi level can be too high.", "These states are calculated without spin–orbit coupling, which would split Ba 5p."], "values": {"filled_shells": {"Ba 5p": {"electrons_per_atom": 5.9, "centre_eV": -13.81, "lower_mark_eV": -15.2, "upper_mark_eV": -12.3}, "N 2p": {"electrons_per_atom": 4.8, "centre_eV": -2.21, "lower_mark_eV": -2.9, "upper_mark_eV": -1.9}}, "states_at_the_fermi_level_per_eV_per_atom": 0.33, "mean_states_per_eV_per_atom_in_ranges_from_the_fermi_level": {"−1.5 to 0 eV": 0.22, "−0.3 to 0 eV": 0.31, "0 to 0.3 eV": 0.41, "0 to 1.5 eV": 0.63}, "shares_at_the_fermi_level_percent": {"Ba 5d": 37, "Ca 3d": 19, "N 2p": 10, "the rest": 34}, "states_at_the_fermi_level_per_eV_per_atom_of_its_element": {"Ba 5d": 0.37, "Ca 3d": 0.19, "N 2p": 0.1}}, "structure": {"cell": {"a": 3.76, "c": 21.017}, "sites": [["Ba", "3a", 0, 0, 0], ["Ca", "3a", 0, 0, 0.4647], ["N", "3a", 0, 0, 0.7399]], "relaxed_in": "r²SCAN+rVV10", "starting_structure": "a calculated one from the Open Quantum Materials Database"}, "ground_state": {"method": "r²SCAN+rVV10", "program": "our DFT code", "energy_above_hull_meV_per_atom": 49, "magnetic_order": "none"}, "notes_on_the_results": {"notes": ["Within 1.5 eV of the Fermi level the density of states, per eV and atom and averaged over about 0.1 eV, is highest (1.08) at +1.10 eV. It stays above half of that from +0.78 to +1.43 eV. Within 1.5 eV of the Fermi level it is lowest (0.028) at the lower end of that range."]}, "run_times": {"this_property": ["Our DFT code, r²SCAN+rVV10 single point with density of states, 2 runs (3 atoms, 11×11×11 k-mesh, 20×20×20 k-mesh for the density of states): 18 to 20 s each on 16 vCPUs (AMD EPYC).", "Of these, the runs added for the analysis of the shells (methods run: r²SCAN+rVV10) used 4.8 vCPU-minutes.", "Of these, the runs added for the analysis of the Fermi level (methods run: r²SCAN+rVV10) used 5.3 vCPU-minutes.", "A calculation may also rest on runs that weren't added for it."]}}